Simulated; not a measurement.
{"formula": "HfTi2Fe4As4", "space_group": "Pm", "property": "Bader charges", "method": {"name": "r²SCAN, with Bader's analysis of the density", "program": "our DFT code", "known_error": "In our tests on over 100 crystals, our DFT code's and VASP's mean charges of an element differed by 0.01 e in the median, and by about 0.3 e at most, in perchlorates, where our DFT code's match a calculation with all the electrons."}, "notes": ["Sites are numbered by element in the order of the structure's list, and are given only where an element's atoms differ by 0.05 e or more.", "A Bader charge is not an oxidation state: in a salt it's usually smaller, and in an alloy it also counts how the atoms share the space.", "Our own script averages the atoms' charges, and gives any maximum of the density on a bond between two like atoms of a non-metal or metalloid to those atoms.", "Electrons between the atoms, as in an electride, count as an atom's unless the density has a maximum there.", "The values leave out spin–orbit coupling.", "The remaining notes are on the crystal's structure and ground state.", "r²SCAN puts the magnetic metals Cr, Fe and Co too low in energy beside many of their compounds, so one that has been made can seem unstable, most of all where that element is among its competing phases.", "r²SCAN can give a metal moments that are too large, or that the real one lacks, and can choose the wrong order."], "structure": {"cell": {"a": 6.34, "b": 3.61, "c": 7.5, "beta": 90.59}, "sites": [["Hf", "1a", 0, 0, 0], ["Ti", "1b", 0.1043, 0.5, 0.3465], ["Ti", "1b", 0.5949, 0.5, 0.4972], ["Fe", "1a", 0.4145, 0, 0.2295], ["Fe", "1a", 0.9229, 0, 0.6251], ["Fe", "1b", 0.1603, 0.5, 0.7286], ["Fe", "1b", 0.6797, 0.5, 0.1211], ["As", "1a", 0.3088, 0, 0.5493], ["As", "1a", 0.8017, 0, 0.3189], ["As", "1b", 0.3134, 0.5, 0.0284], ["As", "1b", 0.7638, 0.5, 0.8044]], "relaxed_in": "r²SCAN", "starting_structure": "a calculated one from the Open Quantum Materials Database"}, "values": {"mean_charges_e": {"Hf": 1.57, "Ti": 1.36, "Fe": 0.15, "As": -1.22}, "charges_of_unlike_sites_e": {"Fe1": 0.13, "Fe2": 0.12, "Fe3": 0.21, "Fe4": 0.14, "As1": -1.25, "As2": -1.48, "As3": -1.14, "As4": -1.01}, "mean_basin_volumes_Å3": {"Hf": 13.7, "Ti": 10.6, "Fe": 12.8, "As": 21.4}}, "ground_state": {"method": "r²SCAN", "program": "our DFT code", "energy_above_hull_meV_per_atom": 49, "magnetic_order": "antiferromagnetic"}, "run_times": {"this_property": ["Our DFT code, r²SCAN single point with Bader charges (22 atoms, 256 k-points, spin-polarised): 2.6 min on 16 vCPUs (AMD EPYC)."]}}